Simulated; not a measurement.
{"property": "core-level binding energies and their shifts (XPS)", "surface": "bare β-Si₃N₄(0001)", "species": "BF3 (boron trifluoride), after a reaction on the surface. It is split into BF2 (bonded to the surface's N and Si) and F (bonded to the surface's Si). Within the adsorbate 1 B–F bond opened.", "structure_from": "r²SCAN+rVV10 in our DFT code relaxed it, after a search with a learned potential. That search was for the whole adsorbate and met this product on the way, so other products may lie lower, and the barrier to it wasn't calculated. In that functional it lies at -4.35 eV from the clean slab and the free adsorbate.", "series": ["Core levels of the products of the adsorption of the compounds MF3 on bare β-Si₃N₄(0001), changing the central atom M", "Core levels of the products of the adsorption of BF3 on β-Si₃N₄(0001), changing how the surface is ended"], "slab": "The slab was cut from the bulk crystal, with five atomic planes. Its lowest layers are held at the bulk's places, and their cut bonds are capped with H. Its top was annealed with the learned potential PET-MAD-S 1.6, and r²SCAN+rVV10 then chose among several forms. Here its cell has 45 Si, 60 N, 18 H, B and 3 F in all, on 1.50 nm², which makes 0.67 of the added species per nm². This is the cleaved face, whose threefold Si and twofold N atoms have states in the gap. The crystal's own narrow channels run straight through the slab, to its held back. The clean face is metastable, as a rearranged form of a slab of 123 atoms lies about 1.5 eV lower in r²SCAN+rVV10.", "definition": "A binding energy is the energy that takes one electron out of that atom's core shell, with the other electrons relaxed and the nuclei held, as in the main line of an X-ray photoelectron spectrum (XPS). It counts from the clean face's vacuum level, with the substrate's own lines held where they are on the clean face, as spectra are aligned in practice. A measured spectrum counts from the sample's Fermi level, and so lies several eV lower, so it's the distances between the lines here, the substrate's included, that compare with one. A shift is this line less the other, so that a positive one is a higher binding energy. Its initial-state part is the change in the depth of the shell's Kohn–Sham level without a hole, and its final-state part is the rest, which is negative where the hole is better screened. Satellites, multiplets and vibrations are left out.", "method": "Plane-wave PAW DFT in VASP 6.6.1, in r²SCAN, HSE06 and PBEsol, all on that one structure, with a cutoff of 450 eV, real-space projectors, Gaussian smearing of 0.05 eV, the Γ point, and the Coulomb kernel cut off across the vacuum. The PAW files are Si_GW, N_GW, H, B and F. Each energy is the difference of two self-consistent total energies, with and without the hole (ΔSCF). The hole is spherical and has no spin, and the rest of the core is frozen. The runs have no spin. The electron leaves the slab. Our own classical correction turns the thin slab, with a hole in every cell, into a thick solid with one hole. It treats the hole as a charge in a layered dielectric (after Komsa and Pasquarello, Phys. Rev. Lett. 110, 095505, 2013), whose permittivity is the slab's own answer to a field in r²SCAN. With a hole the bands' fillings are held, with few or no empty bands, so VASP's warnings of too few bands and of their order are expected. The energy is minimised until a step gains under 3 meV, or for at most 16 steps (twice, if those still gain over 30), in PBEsol from the ground state's orbitals, and then in each other functional from the last one's. That aims at the state which grows out of the ground state, though where the hole pulls an empty level down, electrons can drift into it. Charges are Bader's, from critic2, and count the hole's own. They're only a rough guide to a shift, since a hole makes its atom's basin swell, and the border between two atoms of one element moves easily. So a species' gain of Bader electrons overstates what the hole draws from the slab, most of all where its atom is bonded to the surface. A bond here is a distance within about 0.4 Å of the sum of two covalent radii.", "scale": "The calculation gives only differences, so each functional is made to match one measured line of each element, which no shift depends on: B 1s at 199.98 eV in BCl3 gas (as given by Beach, 1985); F 1s at 694.31 eV in HF gas (as given by Beach, 1985); Si 2p3/2 at 107.1 eV in SiH4 gas (our estimate from the 107.3 eV that Ozaki et al., 2016 give for Si 2p, which we take for the doublet's centre); N 1s at 405.52 eV in NH3 gas (as given by Jana and Herbert, 2023).", "known_errors": "Our lab check was on OH, water and small molecules on oxides, half of them on TiO₂. r²SCAN missed 14 measured shifts between two lines of one element in one sample by 0.30 eV on average, or 11% of their mean size (HSE06 by 0.31 eV and PBEsol by 0.29 eV), and by 1.1 at most, and had the right sign in 14 of the 14 of 0.2 eV or more. It missed 4 distances between lines of unlike elements by 0.34 eV on average, or 0.16% (HSE06 by 0.26 eV and PBEsol by 0.53 eV), and by 0.5 at most. That met our own marks. It had no case like this one, with such a species on this sort of substrate, so these values' errors may be larger. On the molecules by which we chose the PAW files, r²SCAN's shifts differed on average from those of all-electron PySCF, whose whole core relaxes, by 0.10 eV for B (3%; 5 molecules; 0.12 eV in the final-state part alone), 0.03 eV for F (3%; 8 molecules; 0.01 eV in the final-state part alone), 0.18 eV for Si (7%; 6 molecules; 0.11 eV in the final-state part alone) and 0.04 eV for N (1%; 8 molecules; 0.02 eV in the final-state part alone). In tests on a few insulators and semiconductors, a line moved by 0.03 eV on average and 0.16 at most with the holes twice as far apart, at the same coverage (21 holes, in PBEsol); by 0.03 eV on average and 0.10 at most with a thicker slab (9 holes, in PBEsol); by 0.01 eV on average and 0.08 at most with a finer k-mesh (15 holes, in PBEsol); by 0.03 eV on average and 0.13 at most with a cutoff of 600 eV and exact projectors (9 holes, in r²SCAN). Between our thin slabs of one compound, the distance of the substrate's own lines from each other varies by up to about 0.4 eV (0.7 in SrTiO₃). No shift of a surface species from a free molecule was checked against measurements, and such a one also has the error of the face's vacuum level. The lines are for this coverage, and include the field of the species in the other cells. In three PBEsol tests outside metals, a quarter of the coverage moved a line by 0.14 to 0.37 eV, or 14 to 27% of the species' change to the vacuum level. A line also depends on its structure: bonds 0.02 Å shorter moved one molecule's Hf 4f by 0.22 eV.", "substrate": {"about": "Its own lines are of a hole on one atom near the clean slab's middle, which is only 3 Å under its outermost atoms, moved by their initial-state shifts to the mean of that element's atoms there.", "binding_energy_eV": {"Si 2p3/2": {"r²SCAN": 106.81, "HSE06": 106.81, "PBEsol": 106.73}, "N 1s": {"r²SCAN": 402.64, "HSE06": 402.66, "PBEsol": 402.81}}, "standard_deviation_of_those_atoms'_levels_in_r²SCAN_eV": {"Si": 0.15, "N": 0.25}, "electronic_permittivity_in_the_slab's_middle_in_r²SCAN": 4.2, "change_of_the_vacuum_level_from_the_clean_face's_in_r²SCAN_eV": 0.01}, "lines": [{"line": "B 1s", "atom": "B1", "which_is": "B in BF2, bonded to 2 F, and to N of the surface", "atoms_like_it_with_itself": 1, "bond_lengths_ang": {"F": [1.3, 1.44], "surface N": [1.39]}, "height_over_the_clean_face's_outermost_heavy_atom_ang": 1.0, "doubt": "Its energy was slow to settle, probably as electrons drifted into a level that the hole pulls down. So every functional's value may include some or all of that transfer, and a measured line may be split, or lie higher. ", "binding_energy_eV": {"r²SCAN": 200.11, "HSE06": 200.18, "PBEsol": 200.04}, "shifts": [{"from": "free BF3's B bonded to 3 F", "eV": {"r²SCAN": -2.8, "HSE06": -2.68, "PBEsol": -2.71}, "initial-state_part_in_r²SCAN_eV": 0.4, "final-state_part_in_r²SCAN_eV": -3.2}], "in_r²SCAN": {"bader_charge_without_and_with_the_hole_e": [2.36, 1.85], "species'_gain_of_bader_electrons_with_the_hole": 1.06, "correction_for_the_hole's_images_already_included_eV": 1.89}}, {"line": "F 1s", "atom": "F2", "which_is": "F in BF2, bonded to B, and to Si of the surface", "atoms_like_it_with_itself": 1, "bond_lengths_ang": {"B": [1.44], "surface Si": [1.84]}, "height_over_the_clean_face's_outermost_heavy_atom_ang": 0.9, "binding_energy_eV": {"r²SCAN": 694.75, "HSE06": 694.67, "PBEsol": 694.61}, "shifts": [{"from": "free BF3's F bonded to B", "eV": {"r²SCAN": -0.06, "HSE06": -0.14, "PBEsol": -0.17}, "initial-state_part_in_r²SCAN_eV": 2.47, "final-state_part_in_r²SCAN_eV": -2.53}], "in_r²SCAN": {"bader_charge_without_and_with_the_hole_e": [-0.88, -0.09], "species'_gain_of_bader_electrons_with_the_hole": 0.24, "correction_for_the_hole's_images_already_included_eV": 1.96}}, {"line": "F 1s", "atom": "F3", "which_is": "F, bonded to Si of the surface", "atoms_like_it_with_itself": 1, "bond_lengths_ang": {"surface Si": [1.57]}, "height_over_the_clean_face's_outermost_heavy_atom_ang": 1.1, "binding_energy_eV": {"r²SCAN": 691.93, "HSE06": 691.83, "PBEsol": 691.91}, "shifts": [{"from": "free BF3's F bonded to B", "eV": {"r²SCAN": -2.88, "HSE06": -2.98, "PBEsol": -2.88}, "initial-state_part_in_r²SCAN_eV": -0.65, "final-state_part_in_r²SCAN_eV": -2.23}], "in_r²SCAN": {"bader_charge_without_and_with_the_hole_e": [-0.84, -0.02], "species'_gain_of_bader_electrons_with_the_hole": 0.17, "correction_for_the_hole's_images_already_included_eV": 1.99}}, {"line": "F 1s", "atom": "F4", "which_is": "F in BF2, bonded to B", "atoms_like_it_with_itself": 1, "bond_lengths_ang": {"B": [1.3]}, "height_over_the_clean_face's_outermost_heavy_atom_ang": 2.2, "binding_energy_eV": {"r²SCAN": 693.79, "HSE06": 693.74, "PBEsol": 693.71}, "shifts": [{"from": "free BF3's F bonded to B", "eV": {"r²SCAN": -1.02, "HSE06": -1.07, "PBEsol": -1.07}, "initial-state_part_in_r²SCAN_eV": 0.76, "final-state_part_in_r²SCAN_eV": -1.78}], "in_r²SCAN": {"bader_charge_without_and_with_the_hole_e": [-0.81, 0.01], "species'_gain_of_bader_electrons_with_the_hole": 0.27, "correction_for_the_hole's_images_already_included_eV": 2.15}}, {"line": "Si 2p3/2", "atom": "Si5", "which_is": "surface Si bonded to 3 N, and to F of the species", "atoms_like_it_with_itself": 1, "bond_lengths_ang": {"N": [1.6, 1.72, 1.76], "species F": [1.84]}, "height_over_the_clean_face's_outermost_heavy_atom_ang": -0.4, "binding_energy_eV": {"r²SCAN": 107.65, "HSE06": 107.71, "PBEsol": 107.51}, "shifts": [{"from": "the substrate's own line", "eV": {"r²SCAN": 0.84, "HSE06": 0.89, "PBEsol": 0.79}, "initial-state_part_in_r²SCAN_eV": 0.67, "final-state_part_in_r²SCAN_eV": 0.17}], "in_r²SCAN": {"bader_charge_without_and_with_the_hole_e": [3.05, 2.99], "correction_for_the_hole's_images_already_included_eV": 1.82}}, {"line": "Si 2p3/2", "atom": "Si6", "which_is": "surface Si bonded to 3 N, and to F of the species", "atoms_like_it_with_itself": 1, "bond_lengths_ang": {"N": [1.71, 1.76, 1.76], "species F": [1.57]}, "height_over_the_clean_face's_outermost_heavy_atom_ang": -0.2, "binding_energy_eV": {"r²SCAN": 108.28, "HSE06": 108.31, "PBEsol": 108.12}, "shifts": [{"from": "the substrate's own line", "eV": {"r²SCAN": 1.47, "HSE06": 1.5, "PBEsol": 1.39}, "initial-state_part_in_r²SCAN_eV": 1.08, "final-state_part_in_r²SCAN_eV": 0.39}], "in_r²SCAN": {"bader_charge_without_and_with_the_hole_e": [3.13, 3.16], "correction_for_the_hole's_images_already_included_eV": 1.85}}, {"line": "N 1s", "atom": "N7", "which_is": "surface N bonded to 2 Si, and to B of the species", "atoms_like_it_with_itself": 1, "bond_lengths_ang": {"Si": [1.76, 1.78], "species B": [1.39]}, "height_over_the_clean_face's_outermost_heavy_atom_ang": -0.2, "binding_energy_eV": {"r²SCAN": 404.34, "HSE06": 404.36, "PBEsol": 404.43}, "shifts": [{"from": "the substrate's own line", "eV": {"r²SCAN": 1.7, "HSE06": 1.7, "PBEsol": 1.62}, "initial-state_part_in_r²SCAN_eV": 1.18, "final-state_part_in_r²SCAN_eV": 0.52}], "in_r²SCAN": {"bader_charge_without_and_with_the_hole_e": [-2.27, -1.7], "correction_for_the_hole's_images_already_included_eV": 1.88}}], "agreement_of_the_functionals": {"shifts_whose_sign_they_agree_on": 6, "shifts_whose_sign_they_disagree_on": 0, "other_shifts_within_0.1_eV_of_zero_in_one_or_more": 1, "their_mean_span": "0.10 eV, or 7% of the shifts' mean size"}, "clean_face's_top_atoms'_binding_energies_in_r²SCAN_eV": ["N bonded to 3 Si, 0.0 Å deep: 404.16", "Si bonded to 3 N, 0.5 Å deep: 107.24", "N bonded to 2 Si, 0.2 Å deep: 401.74", "Si bonded to 4 N, 1.6 Å deep: 106.64", "N bonded to 3 Si, 1.7 Å deep: 402.12", "N bonded to 3 Si, 1.7 Å deep: 402.98"], "structure": {"about": "In Å, with z along the outward normal. The atoms with lines are numbered, and the rest of the species and the slab's nearest atoms follow.", "cell_ang": [[13.158, 0.0, 0.0], [-6.579, 11.395, 0.0], [0.0, 0.0, 20.0]], "atoms": ["B1 0.00 0.00 0.00", "F2 1.27 -0.69 -0.02", "F3 -0.91 2.66 0.13", "F4 -0.39 0.17 1.23", "Si5 2.55 -0.59 -1.33", "Si6 -1.40 1.95 -1.19", "N7 -0.59 0.39 -1.19", "N 3.38 0.78 -1.20", "N -0.94 2.73 -2.64", "N 1.50 -0.73 -2.69", "N -3.13 1.71 -1.00", "N 3.45 -2.06 -0.97", "Si -0.21 -0.52 -2.68", "Si 2.44 -0.66 -4.14", "Si 3.93 1.53 -2.58", "N 1.06 4.18 -1.21", "Si -3.95 3.17 -1.44", "N -0.93 -2.07 -2.60", "N -0.67 0.36 -4.11", "Si 2.60 -3.50 -1.43", "Si -1.39 1.94 -4.12", "Si 5.11 -2.09 -1.44", "Si 0.11 4.15 -2.59", "N 1.02 -3.50 -1.18", "Si -3.99 0.30 -1.46", "N -3.12 4.52 -1.20", "N 3.43 0.75 -4.11", "N -3.25 -0.61 -2.68", "N 3.46 -2.07 -4.11", "N 5.57 -1.04 -2.69", "N -3.12 1.74 -4.11"]}, "run_times": ["the ground state of a slab in VASP, in PBEsol and then r²SCAN and then HSE06, with its answer to a field (127 atoms): 1,036 s on 16 vCPUs (AMD EPYC).", "a core hole of a slab in VASP, in PBEsol and then r²SCAN and then HSE06, 7 runs (127 atoms): 548 to 1,026 s each on 16 vCPUs (AMD EPYC, Intel Xeon)."]}